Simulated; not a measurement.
{"formula": "CaPdAl3", "space_group": "P2_1/m", "property": "relaxed structure and formation energy", "method": {"name": "r²SCAN", "program": "dft", "known_error": "On alloys and other crystals with few anions or none in our tests, it missed measured formation enthalpies by 0.05 eV per atom and volumes by 1.5% on average. Its competing phases and elements may have used any of our builds. Put on one zero, their energies agreed within 0.13 meV per atom in nine of ten, but about one magnetic run in fifty ended in another state."}, "notes": ["A learned potential took the relaxation's first steps, and DFT finished it. No distortion of lower symmetry was looked for, except any that an order of spins or orbitals brings, so the crystal may be unstable against one.", "The hull is built from a list of measured and predicted phases of these elements, in the same method. Most of those were relaxed by a learned potential and then loosely by DFT, which in a few left the potential's cell as it was.", "In our tests the cohesive energies of 22 transition metals missed by 0.4 eV per atom on average, and a compound carries its elements' errors in proportion.", "The states at the Fermi level are averaged over about 0.1 eV.", "A label such as Al1 counts that element's sites, in the structure's order.", "The formation energy is relative to fcc Ca, fcc Pd (ferromagnetic in r²SCAN, unlike the real metal; the moments lower that metal by about 10 meV per Pd atom) and fcc Al.", "Our list of phases has no other structure of this formula, so none was compared."], "structure": {"cell": {"a": 6.782, "b": 4.178, "c": 7.134, "beta": 107.17}, "sites": [["Ca", "2e", 0.1879, 0.25, 0.1746], ["Pd", "2e", 0.4639, 0.25, 0.736], ["Al", "2e", 0.0835, 0.25, 0.6384], ["Al", "2e", 0.6592, 0.25, 0.4798], ["Al", "2e", 0.6581, 0.25, 0.1008]], "relaxed_in": "r²SCAN", "before_relaxation": {"source": "a calculated one from the Alexandria database", "space_group": "P2_1/m", "cell": {"a": 6.863, "b": 4.181, "c": 7.161, "beta": 107.57}, "sites": [["Ca", "2e", 0.1878, 0.25, 0.1737], ["Pd", "2e", 0.4625, 0.25, 0.7357], ["Al", "2e", 0.0816, 0.25, 0.6412], ["Al", "2e", 0.6594, 0.25, 0.4822], ["Al", "2e", 0.6618, 0.25, 0.1018]]}}, "values": {"formation_energy_eV_per_atom": -0.57, "energy_above_hull_meV_per_atom": 71, "cohesive_energy_eV_per_atom": 3.96, "band_gap_eV": 0.0, "states_at_fermi_level_per_eV_per_atom": 0.43, "unenhanced_sommerfeld_coefficient_mJ_per_K2_per_mol_of_atoms": 1.02, "density_g_per_cm3": 3.91, "volume_Å3_per_atom": 19.31, "magnetic_order": "none", "dimensions_of_bonding": 3, "is_polar": false, "nearest_neighbours_Å": {"Pd–Al": 2.47, "Ca–Pd": 3.08}, "neighbours": {"Ca": "2 Pd at 3.08 Å, 11 Al at 3.16 to 3.68 Å and 2 Ca at 3.65 Å", "Pd": "7 Al at 2.47 to 2.64 Å and 2 Ca at 3.08 Å", "Al1": "1 Pd at 2.47 Å, 7 Al at 2.76 to 3.00 Å and 4 Ca (2 at 3.31, 1 at 3.58 and 1 at 3.68 Å)", "Al2": "3 Pd (1 at 2.55 and 2 at 2.58 Å), 6 Al at 2.70 to 3.08 Å and 3 Ca (2 at 3.16 and 1 at 3.29 Å) [distorted cuboctahedron]", "Al3": "3 Pd (1 at 2.55 and 2 at 2.64 Å), 5 Al (1 at 2.70, 2 at 2.99 and 2 at 3.03 Å) and 4 Ca (2 at 3.24, 1 at 3.38 and 1 at 3.47 Å) [distorted cuboctahedron]"}, "lowest_mixture_of_other_formulas": [{"formula": "Ca2Pd3Al9", "space_group": "Cmcm", "share_of_atoms": 0.7, "formation_energy_eV_per_atom": -0.659, "structure_is_by_analogy": true}, {"formula": "Ca2PdAl3", "space_group": "P6_3/mmc", "share_of_atoms": 0.3, "formation_energy_eV_per_atom": -0.598, "structure_is_from": "Alexandria"}], "energy_above_that_mixture_meV_per_atom": 71}, "notes_on_the_results": {"notes": ["No moments survive from a start with parallel spins."]}, "run_times": {"relaxation_and_ground_state": ["The learned potential PET-MAD, first guess at the structure, which DFT may not use (10 atoms): 16 s on 4 vCPUs (AMD EPYC).", "r²SCAN single point, 2 runs (10 atoms): 9 s (180 k-points, light settings) and 13 s (48 k-points, spin-polarised) on 4 vCPUs (Intel Xeon).", "r²SCAN single point, 2 runs (10 atoms): 7 s (180 k-points, spin-polarised, light settings) and 12 s (480 k-points) on 16 vCPUs (Intel Xeon).", "r²SCAN relaxation, 2 runs (10 atoms): 8 s (210 k-points, 5 steps) and 36 s (480 k-points, 4 steps) on 16 vCPUs (Intel Xeon).", "r²SCAN single point with band energies (10 atoms, 240 k-points, bands at 333 k-points): 11 s on 16 vCPUs (Intel Xeon).", "Together these used 22 vCPU-minutes."]}}